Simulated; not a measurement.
{"formula": "VMoP2", "space_group": "Imm2", "property": "orbital make-up of the electronic states", "method": {"name": "r²SCAN, with Löwdin's projections of the states", "program": "our DFT code", "known_error": "In our tests on 61 crystals, our DFT code and VASP agreed within 0.05 eV on a centre and 1 point on a share nine times in ten, but another choice of orbitals often changes a share by 10 to 60% of itself, and typically moves a centre by 0.1 eV, or by 0.3 for an early metal's d and 0.7 for a metal's p."}, "notes": ["Our DFT code projects the states on free atoms' orbitals, made orthogonal by Löwdin's method, and our own script averages over energy, so counts and shares are approximate.", "A shell's centre is the mean energy of the middle 80% of its filled states, over all its element's atoms, and its marks are the means around their 10% and 90% points. Its count includes its share of the bonds, so a formally empty shell has one too.", "Energies are from the Fermi level, and states are counted down to −17 eV. A shell may have gaps between its marks, so its centre is a mean and needn't be a level. Weight in a distant band can pull a mark far out, and the centre too.", "Densities of states are of both spins, and are converged to about 5%, except beside narrow peaks and in dips. Those at the Fermi level are averaged over about 0.1 eV, so beside a steep edge they take in its tail.", "The rest of the states lies in shells that aren't named, such as most elements' outer s, or in no orbital, as between the atoms. Most metals' empty p shells aren't projected on, so their neighbours' counts and shares take in part of that weight."], "structure": {"cell": {"a": 3.179, "b": 3.196, "c": 10.879}, "sites": [["V", "2a", 0, 0, 0], ["Mo", "2b", 0, 0.5, 0.248], ["P", "2a", 0, 0, 0.5759], ["P", "2b", 0, 0.5, 0.835]], "relaxed_in": "r²SCAN", "starting_structure": "a calculated one, made by putting other elements into a structure from the Materials Project or the Crystallography Open Database and relaxing it with the learned potential PET-OMat"}, "values": {"filled_shells": {"V 3d": {"electrons_per_atom": 4.1, "centre_eV": -2.51, "lower_mark_eV": -6.4, "upper_mark_eV": -0.6}, "Mo 4d": {"electrons_per_atom": 5.5, "centre_eV": -3.35, "lower_mark_eV": -8.0, "upper_mark_eV": -1.0}, "P 3p": {"electrons_per_atom": 3.5, "centre_eV": -4.62, "lower_mark_eV": -7.0, "upper_mark_eV": -2.3}}, "states_at_the_fermi_level_per_eV_per_atom": 0.5, "mean_states_per_eV_per_atom_in_ranges_from_the_fermi_level": {"−1.5 to 0 eV": 0.52, "−0.3 to 0 eV": 0.46, "0 to 0.3 eV": 0.6, "0 to 1.5 eV": 0.67}, "shares_at_the_fermi_level_percent": {"V 3d": 52, "Mo 4d": 34, "P 3p": 11, "the rest": 4}, "states_at_the_fermi_level_per_eV_per_atom_of_its_element": {"V 3d": 1.04, "Mo 4d": 0.67, "P 3p": 0.11}}, "ground_state": {"method": "r²SCAN", "program": "our DFT code", "energy_above_hull_meV_per_atom": 22, "magnetic_order": "none"}, "notes_on_the_results": {"notes": ["Within 1.5 eV of the Fermi level the density of states, per eV and atom and averaged over about 0.1 eV, is highest (1.34) at −1.40 eV. It stays above half of that from −1.93 to −1.12 eV, which reaches beyond those 1.5 eV. Within 1.5 eV of the Fermi level it is lowest (0.074) at −0.70 eV.", "The remaining notes are on the crystal's structure and ground state.", "The crystal lies 22 meV per atom above another structure of this formula, one from our own calculations in space group P6_3/mmc."]}, "run_times": {"this_property": ["Our DFT code, r²SCAN single point with density of states (4 atoms, 12×12×12 k-mesh, 21×21×21 k-mesh for the density of states): 30 s on 16 vCPUs (Intel Xeon)."]}}